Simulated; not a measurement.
{"formula": "RbTl2InBr4", "space_group": "P2/m", "property": "electric field gradients and quadrupole couplings", "method": {"name": "r²SCAN+rVV10", "program": "dft", "known_error": "In our tests on 74 crystals, 83 quadrupole couplings of various elements lay typically 10% from the measured ones, and within 25% four times in five, though small ones can be far off."}, "notes": ["The gradients are for atoms at rest. Vzz is the tensor's principal value of largest size. A coupling is the size of eQVzz/h, for the isotope's tabulated quadrupole moment Q (Stone, IAEA, INDC(NDS)-0833, 2021). A site's number counts its element's sites in the structure's order.", "Spin–orbit coupling is left out, which can move the gradients at and beside Tl and In. In our tests it moved some heavy elements' by next to nothing, and Bi's in Bi₂Se₃ by over half.", "We haven't compared a gradient at Tl1 and Tl2 with measurement, so the known error doesn't cover it.", "The remaining notes are on the crystal's structure and ground state.", "Without spin–orbit coupling, the gap in r²SCAN+rVV10 of a halide of Tl or Pb is typically about 10% too narrow.", "With spin–orbit coupling a gap in r²SCAN+rVV10 is usually too narrow, so it needn't be nearer the real one than the gap without."], "caution": "Some of these results are doubtful; see the notes after them.", "structure": {"cell": {"a": 8.142, "b": 4.704, "c": 8.143, "beta": 109.45}, "sites": [["Rb", "1a", 0, 0, 0], ["Tl", "1f", 0, 0.5, 0.5], ["Tl", "1g", 0.5, 0, 0.5], ["In", "1e", 0.5, 0.5, 0], ["Br", "2m", 0.2532, 0, 0.7496], ["Br", "2n", 0.2549, 0.5, 0.2533]], "relaxed_in": "r²SCAN+rVV10", "starting_structure": "a calculated one from the Alexandria database"}, "values": {"sites": {"Rb": {"Vzz_1e21_V_per_m2": -0.33, "asymmetry": 0.9, "isotope": "87Rb", "quadrupole_coupling_size_MHz": 1.06, "highest_NQR_line_MHz": 0.599}, "Tl1": {"Vzz_1e21_V_per_m2": -0.61, "asymmetry": 0.21}, "Tl2": {"Vzz_1e21_V_per_m2": -0.55, "asymmetry": 0.65}, "In": {"Vzz_1e21_V_per_m2": -0.27, "asymmetry": 0.5, "isotope": "115In", "quadrupole_coupling_size_MHz": 5.05, "highest_NQR_line_MHz": 0.825}, "Br1": {"Vzz_1e21_V_per_m2": -4.11, "asymmetry": 0.0, "Vzz_axis": "along its bonds to Rb and Tl", "isotope": "79Br", "quadrupole_coupling_size_MHz": 30.7, "highest_NQR_line_MHz": 15.3}, "Br2": {"Vzz_1e21_V_per_m2": 4.19, "asymmetry": 0.05, "Vzz_axis": "along its bonds to In and Tl", "isotope": "79Br", "quadrupole_coupling_size_MHz": 31.3, "highest_NQR_line_MHz": 15.6}}}, "ground_state": {"method": "r²SCAN+rVV10", "program": "dft", "energy_above_hull_meV_per_atom": 45, "magnetic_order": "none"}, "notes_on_the_results": {"notes": ["By Löwdin's projections, Br1's p orbital along the axis of Vzz holds 1.85 electrons, and the two across it 1.79 each on average; Br2's p orbital along the axis of Vzz holds 1.79 electrons, and the two across it 1.85 each on average. These counts move charge from anions to cations, so they compare only between sites with like neighbours, and to about 0.03 electron. In our tests an imbalance of under 0.2 electron followed the gradient poorly.", "Where the asymmetry is near 1, Vzz's sign and axis say little."]}, "run_times": {"this_property": ["r²SCAN+rVV10 single point with electric field gradients (8 atoms, 120 k-points): 18 s on 4 vCPUs (Intel Xeon).", "r²SCAN+rVV10 single point (8 atoms, 120 k-points): 22 s on 4 vCPUs (Intel Xeon).", "Together these used 2.7 vCPU-minutes."]}}